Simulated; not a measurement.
{"formula": "Y3Rh3Ga", "space_group": "Cmcm", "property": "orbital make-up of the electronic states", "method": {"name": "r²SCAN, with Löwdin's projections of the states", "program": "our DFT code", "known_error": "In our tests on 61 crystals, our DFT code and VASP agreed within 0.05 eV on a centre and 1 point on a share nine times in ten, but another choice of orbitals often changes a share by 10 to 60% of itself, and typically moves a centre by 0.1 eV, or by 0.3 for an early metal's d and 0.7 for a metal's p."}, "notes": ["Our DFT code projects the states on free atoms' orbitals, made orthogonal by Löwdin's method, and our own script averages over energy, so counts and shares are approximate.", "A shell's centre is the mean energy of the middle 80% of its filled states, over all its element's atoms, and its marks are the means around their 10% and 90% points. Its count includes its share of the bonds, so a formally empty shell has one too.", "Energies are from the Fermi level, and states are counted down to −12 eV, or −17 for Y 4d, Ga 4s and Ga 4p. A shell may have gaps between its marks, so its centre is a mean and needn't be a level. Weight in a distant band can pull a mark far out, and the centre too.", "Densities of states are of both spins, and are converged to about 5%, except beside narrow peaks and in dips. Those at the Fermi level are averaged over about 0.1 eV, so beside a steep edge they take in its tail.", "The rest of the states lies in shells that aren't named, such as most elements' outer s, or in no orbital, as between the atoms. Most metals' empty p shells aren't projected on, so their neighbours' counts and shares take in part of that weight.", "The d shell of Y is wide enough to take in part of the neighbours' states, so its weight in the filled states and at the Fermi level can be too high."], "structure": {"cell": {"a": 4.077, "b": 10.281, "c": 13.618}, "sites": [["Y", "4c", 0, 0.0226, 0.25], ["Y", "8f", 0, 0.2987, 0.1056], ["Rh", "4c", 0, 0.744, 0.25], ["Rh", "8f", 0, 0.4143, 0.5875], ["Ga", "4a", 0, 0, 0]], "relaxed_in": "r²SCAN", "starting_structure": "a calculated one from the Alexandria database"}, "values": {"filled_shells": {"Y 4d": {"electrons_per_atom": 1.9, "centre_eV": -2.32, "lower_mark_eV": -4.3, "upper_mark_eV": -0.3}, "Rh 4d": {"electrons_per_atom": 8.4, "centre_eV": -2.52, "lower_mark_eV": -3.7, "upper_mark_eV": -1.2}, "Ga 4s": {"electrons_per_atom": 1.2, "centre_eV": -7.08, "lower_mark_eV": -7.9, "upper_mark_eV": -2.6}, "Ga 4p": {"electrons_per_atom": 2.1, "centre_eV": -3.16, "lower_mark_eV": -4.6, "upper_mark_eV": -0.8}}, "states_at_the_fermi_level_per_eV_per_atom": 0.55, "mean_states_per_eV_per_atom_in_ranges_from_the_fermi_level": {"−1.5 to 0 eV": 0.66, "−0.3 to 0 eV": 0.57, "0 to 0.3 eV": 0.53, "0 to 1.5 eV": 0.77}, "shares_at_the_fermi_level_percent": {"Y 4d": 47, "Rh 4d": 27, "Ga 4p": 9, "Ga 4s": 1, "the rest": 17}, "states_at_the_fermi_level_per_eV_per_atom_of_its_element": {"Y 4d": 0.59, "Rh 4d": 0.34, "Ga 4s": 0.048, "Ga 4p": 0.34}}, "ground_state": {"method": "r²SCAN", "program": "our DFT code", "energy_above_hull_meV_per_atom": 22, "magnetic_order": "none"}, "notes_on_the_results": {"notes": ["Within 1.5 eV of the Fermi level the density of states, per eV and atom and averaged over about 0.1 eV, is highest (1.34) at −1.40 eV. Within 1.5 eV of the Fermi level it is lowest (0.48) at −0.45 eV."]}, "run_times": {"this_property": ["Our DFT code, r²SCAN single point with density of states (14 atoms, 243 k-points, 1,445-point k-mesh for the density of states): 51 s on 16 vCPUs (AMD EPYC)."]}}